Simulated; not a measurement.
{"formula": "CaPd2Al3", "space_group": "Cmcm", "property": "relaxed structure and formation energy", "method": {"name": "r²SCAN", "program": "dft", "known_error": "On alloys and other crystals with few anions or none in our tests, it missed measured formation enthalpies by 0.05 eV per atom and volumes by 1.5% on average. Its competing phases and elements may have used any of our builds. Put on one zero, their energies agreed within 0.13 meV per atom in nine of ten, but about one magnetic run in fifty ended in another state."}, "notes": ["A learned potential took the relaxation's first steps, and DFT finished it. No distortion of lower symmetry was looked for, except any that an order of spins or orbitals brings, so the crystal may be unstable against one.", "The hull is built from a list of measured and predicted phases of these elements, in the same method. Most of those were relaxed by a learned potential and then loosely by DFT, which in a few left the potential's cell as it was.", "In our tests the cohesive energies of 22 transition metals missed by 0.4 eV per atom on average, and a compound carries its elements' errors in proportion.", "The states at the Fermi level are averaged over about 0.1 eV.", "A label such as Al1 counts that element's sites, in the structure's order.", "The formation energy is relative to fcc Ca, fcc Pd (ferromagnetic in r²SCAN, unlike the real metal; the moments lower that metal by about 10 meV per Pd atom) and fcc Al."], "structure": {"cell": {"a": 9.887, "b": 8.184, "c": 5.48}, "sites": [["Ca", "4c", 0, 0.152, 0.25], ["Pd", "8e", 0.2856, 0, 0], ["Al", "4c", 0, 0.5451, 0.25], ["Al", "8g", 0.1846, 0.7759, 0.25]], "relaxed_in": "r²SCAN", "before_relaxation": {"source": "a calculated one from the Alexandria database", "space_group": "Cmcm", "cell": {"a": 9.834, "b": 8.251, "c": 5.534}, "sites": [["Ca", "4c", 0, 0.1499, 0.25], ["Pd", "8e", 0.2824, 0, 0], ["Al", "4c", 0, 0.539, 0.25], ["Al", "8g", 0.179, 0.7761, 0.25]]}}, "values": {"formation_energy_eV_per_atom": -0.737, "energy_above_hull_meV_per_atom": 71, "cohesive_energy_eV_per_atom": 4.25, "band_gap_eV": 0.0, "states_at_fermi_level_per_eV_per_atom": 0.39, "unenhanced_sommerfeld_coefficient_mJ_per_K2_per_mol_of_atoms": 0.91, "density_g_per_cm3": 5.0, "volume_Å3_per_atom": 18.48, "magnetic_order": "none", "dimensions_of_bonding": 3, "is_polar": false, "nearest_neighbours_Å": {"Pd–Al": 2.5, "Ca–Al": 3.22}, "neighbours": {"Ca": "11 Al at 3.22 to 3.70 Å, 4 Pd at 3.38 Å and 2 Ca at 3.70 Å", "Pd": "6 Al (2 at 2.50, 2 at 2.55 and 2 at 2.66 Å), 2 Pd at 2.74 Å and 2 Ca at 3.38 Å", "Al1": "4 Pd at 2.55 Å, 4 Al (2 at 2.63 and 2 at 2.84 Å) and 1 Ca at 3.22 Å", "Al2": "4 Pd (2 at 2.50 and 2 at 2.66 Å), 3 Al (1 at 2.63 and 2 at 3.06 Å) and 4 Ca (1 at 3.28, 2 at 3.34 and 1 at 3.58 Å)"}, "lowest_mixture_of_other_formulas": [{"formula": "CaPdAl2", "space_group": "Cmcm", "share_of_atoms": 0.667, "formation_energy_eV_per_atom": -0.702, "structure_is_by_analogy": true}, {"formula": "PdAl", "space_group": "P2_13", "share_of_atoms": 0.333, "formation_energy_eV_per_atom": -0.926, "structure_is_from": "the Materials Project"}], "energy_above_that_mixture_meV_per_atom": 40}, "measured": ["Measured on CaAl3Pd2 (P6/mmm): volume 17.88 Å³/atom (293 K, diffraction)."], "notes_on_the_results": {"notes": ["The crystal lies 71 meV per atom above another structure of this formula, a measured one (COD 1552428) in space group P6/mmm. That structure has a formation energy of −0.808 eV per atom and 17.8 Å³ per atom, and is listed with 18 atoms in its primitive cell. On its own mesh of k-points, that structure's gap is zero in r²SCAN.", "No lower state came from starting with parallel spins."]}, "run_times": {"relaxation_and_ground_state": ["The learned potential PET-MAD, first guess at the structure, which DFT may not use (12 atoms): 16 s on 4 vCPUs (AMD EPYC).", "r²SCAN single point, 4 runs (12 atoms): from 14 s (48 k-points, spin-polarised) to 32 s (180 k-points, spin-polarised, light settings) on 4 vCPUs (Intel Xeon), summing to 87 s.", "r²SCAN single point (12 atoms, 420 k-points): 20 s on 16 vCPUs (Intel Xeon).", "r²SCAN relaxation, 2 runs (12 atoms): 12 s (180 k-points, 6 steps) and 23 s (420 k-points, 5 steps) on 16 vCPUs (Intel Xeon).", "r²SCAN single point with band energies (12 atoms, 192 k-points, bands at 171 k-points): 18 s on 16 vCPUs (Intel Xeon).", "Together these used 26 vCPU-minutes."]}}